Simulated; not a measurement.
{"property": "capture of carriers at a defect's level", "host": "diamond", "formula": "C", "space_group": "Fd-3m", "defect": "Al on a site of C next to As on a site of C", "symbol": "Al_C–As_C", "level": "(+1/0)", "series": ["Capture at the levels of Al_C–As_C in diamond", "Capture at the (+1/0) level of Al_C in diamond, alone and with a neighbouring defect", "Capture at the (+1/0) level of As_C in diamond, alone and with a neighbouring defect"], "method": "Every value is calculated by DFT, and not measured, in our plane-wave PAW DFT code. Each is under its method's name: the screened hybrid HSE06; DD-r²SCAN, which is r²SCAN with a share of 1/ε∞ = 0.173 of unscreened exact exchange; the middle-range hybrid HISS; or plain r²SCAN, whose gap is too narrow. The cell has 216 sites, on r²SCAN's lattice, with a shifted 2×2×2 k-mesh and smooth cutoffs centred on 390 eV (HSE06, DD-r²SCAN, HISS and r²SCAN). Each charge's start came from a search of many sites, shapes and spins in r²SCAN and HSE06, on an earlier build. HSE06 relaxed those starts. To find two states that a downhill path joins, one charge's structure is then given the other charge and relaxed. Each method relaxed both states at those spins, and followed each along the line through the minima, with closed shells kept unpolarised. Lower electronic states were searched for at both minima's structures, and not at the other points. The points take a looser SCF tolerance than the default, which moved a test's energy by under 0.2 meV. Where the carrier leaves its orbital on the defect, the difference of the two curves is extended as a straight line. Levels have Kumagai and Oba's correction (Phys. Rev. B 89, 195205), and count from that method's own band edges. Cross-sections follow Alkauskas, Yan and Van de Walle (Phys. Rev. B 90, 075202), on each method's anharmonic curves. All take HSE06's electron–phonon coupling with the bands within 26 meV of the edge, uncorrected for the cell's charge, and a point charge's Sommerfeld factor at HSE06's harmonic mean mass. That analysis is by our own code. There is no spin–orbit coupling, dispersion term, vibrational entropy or narrowing of the gap by vibrations.", "lab_check": {"result": "This kind missed most of the marks that were set before it was compared with measurements. Only its levels passed. The figures are HSE06's, mostly for Si, Ge and GaN, and no gate oxide or silicon nitride was checked.", "levels": "Passed in HSE06 and DD-r²SCAN, and missed in the other two. 55 of 57 were found, and missed by 0.13 eV on average (10% of the gap), and by up to 0.67. DD-r²SCAN's missed by 0.13, HISS's by 0.18 and r²SCAN's by 0.28. Differences within a host missed by 0.14 eV, which is 90% of their mean size, though those over 0.2 eV had the right sign in 93% of pairs. The only three in oxides (Ga₂O₃ and ZnO) were all about 0.4 eV too shallow (34 to 71% of their depth). HSE06's gaps of GaN and AlN are 8% too narrow, and the other hybrids' 5 to 16% too wide. Oxides' gaps may be further off.", "relaxation_energies": "Missed. 20 were too large by 0.17 eV on average (53% of the measured mean), as an offset and not a factor, and the other hybrids' were larger still. In GaN about 0.07 eV of that comes from how the measured ones are defined. Changes within a host were good to 28%, and those over 0.1 eV had the right sign in 96% of pairs. Ten phonon energies were 37% too low, largely as they leave out the ions beyond the cell.", "light": "Missed. All 16 energies were too low, by 0.45 eV on average (17%; DD-r²SCAN's missed by 12% and HISS's by 11%) and by up to 1.3 in ZnO, though changes over 0.2 eV within a host all had the right sign. Ten widths in GaN were within 11% on average, but their order was unreliable.", "cross_sections": "Missed badly. 30 of 44 got a value. The 16 that release under three times their relaxation energy were off by a median factor of 10, and by up to 10⁵. The other 14 were off by a median factor of about 6,000, and by up to 10¹⁰ or more, nearly all too low, as were all 7 at attractive centres.", "barriers": "Missed. The cross-sections' own had a value for only 11, which missed by 0.02 eV on average, or as much as their size. Of the 16 classical barriers on the curves, 8 were under 0.1 eV, and the rest were 0.12 to 2.3 eV. So a high barrier or a small cross-section here doesn't show that the real capture is slow."}, "known_error": "A random sample, of 69 levels of 25 defects, was repeated in HSE06 in a cell about twice as large, at one k-point. In gaps over 2 eV the levels moved by 0.3% of the gap on average, the relaxation energies by 1.5% of their mean and the barriers by 5% of theirs. In narrower gaps those were 1.3%, 7% and 27%, the last mostly in a few cases. Cross-sections typically moved under twofold, but at worst by over 10⁵ (in Ge). By the later, fuller set of those repeats, about one in nine distances between the minima, and one in seven Huang–Rhys factors, moved by 10% or more. Searching 26 crossings in all coordinates changed their barriers by about 20% of their mean, and lowered 5 by over 0.1 eV. In a small cell, VASP's HSE06 repeated 172 sums of the two relaxation energies to 0.3% of their mean in the wider gaps, and to 0.5% in the narrower. In one more it ended in another electronic state, and was 55% higher. A barrier that rests on an extended curve is rough. Searching 61 defects again, with three times the random moves, found a lower state at 7 of their 183 stable charges (4%).", "definitions": "Q is the mass-weighted distance along the straight line from the higher charge's minimum (x = 0) to the lower's (x = 1). A charge's relaxation energy is its energy at the other's structure above its own minimum. Its phonon energy is from the cell's curvature along Q about that minimum, and its Huang–Rhys factor counts the phonons in its relaxation. A barrier on the curves is the least classical energy at which the two states meet, with the carrier at its band's edge. Tunnelling or a crossing off the line can make a real activation energy far lower, and a repulsive centre's field adds to it. Marcus's is (released − λ)²/4λ, for the mean relaxation energy λ, where the two are within twofold. A capture is inverted if it releases more than the final charge's relaxation energy. Light's energies are vertical ones, between the level and that band's edge. They're given where they lie in the gap and both charges keep the carrier on the defect, and don't show that it glows. A width is at half height, for a Gaussian. It takes one vibration along the line for all those in the cell, and so is narrower than they would give wherever soft and stiff ones both take part. A cross-section is for direct capture by many phonons alone, into one final structure, and is the coefficient over √(3kT/m), with the density-of-states mass. It leaves out capture through excited or hydrogen-like states, other vibrations, Auger capture and light, so a real one can be far larger. The carrier is taken to be in its band, though many oxides trap holes by themselves. A host's atom between the sites, with an empty site beside it, has sometimes just swung aside by about 1 Å, with its bonds whole. A small v is a vacancy.", "band_gap_eV": {"HSE06": 5.29, "DD-r²SCAN": 5.59, "HISS": 6.02, "r²SCAN": 4.36}, "level_above_valence_band_eV": {"HSE06": 1.1, "DD-r²SCAN": 1.25, "HISS": 1.28, "r²SCAN": 0.76}, "distance_between_the_minima_u½Å": {"HSE06": 1.78, "DD-r²SCAN": 1.79, "HISS": 1.85, "r²SCAN": 1.69}, "longest_move_of_an_atom_Å": {"HSE06": 0.24, "DD-r²SCAN": 0.24, "HISS": 0.25, "r²SCAN": 0.23}, "states": [{"charge": 1, "net_spin_μB": 1, "structure_in_HSE06": "One Al lies 0.83 Å from a 4-fold site of C, with 9 C at 1.76 to 2.29 Å and 1 As at 2.19 Å. One As lies on a 4-fold site of C, with 3 C at 1.80 Å and 1 Al at 2.19 Å. Those two atoms are 2.19 Å apart.", "relaxation_energy_eV": {"HSE06": 0.52, "DD-r²SCAN": 0.54, "HISS": 0.58, "r²SCAN": 0.47}, "phonon_energy_meV": {"HSE06": 41, "DD-r²SCAN": 41, "HISS": 41, "r²SCAN": 40}, "Huang_Rhys_factor": {"HSE06": 13.0, "DD-r²SCAN": 13.0, "HISS": 14.0, "r²SCAN": 12.0}}, {"charge": 0, "net_spin_μB": 0, "structure_in_HSE06": "One Al lies 0.58 Å from a 4-fold site of C, with 6 C at 1.74 to 2.16 Å and 1 As at 2.08 Å. One As lies on a 4-fold site of C, with 3 C at 1.78 Å and 1 Al at 2.08 Å. Those two atoms are 2.08 Å apart.", "relaxation_energy_eV": {"HSE06": 0.57, "DD-r²SCAN": 0.59, "HISS": 0.64, "r²SCAN": 0.52}, "phonon_energy_meV": {"HSE06": 39, "DD-r²SCAN": 40, "HISS": 41, "r²SCAN": 39}, "Huang_Rhys_factor": {"HSE06": 14.0, "DD-r²SCAN": 15.0, "HISS": 16.0, "r²SCAN": 13.0}}], "electron_capture": {"reaction": "Al_C–As_C(+1) + e⁻ → Al_C–As_C(0)", "centre": "attractive", "energy_released_eV": {"HSE06": 4.19, "DD-r²SCAN": 4.33, "HISS": 4.74, "r²SCAN": 3.6}, "barrier_on_the_curves_eV": {"HSE06": "over 2.5", "DD-r²SCAN": "over 2.5", "HISS": "over 2.5", "r²SCAN": "over 2.5"}, "Marcus's_barrier_eV": {"HSE06": "over 2.5", "DD-r²SCAN": "over 2.5", "HISS": "over 2.5", "r²SCAN": "over 2.5"}, "emitted_light_eV": {"HSE06": 3.62, "DD-r²SCAN": 3.74, "HISS": 4.1, "r²SCAN": 3.08}, "its_width_at_0_K_eV": {"HSE06": 0.35, "DD-r²SCAN": 0.35, "HISS": 0.37, "r²SCAN": 0.33}, "absorbed_light_that_frees_the_carrier_eV": {"HSE06": 4.71, "DD-r²SCAN": 4.87, "HISS": 5.33, "r²SCAN": 4.06}, "doubts_on_the_cross_section": "In HSE06 the capture releases over three times its relaxation energy, where one vibration gives far too little, and other routes usually take over. An attractive centre often captures much faster through its hydrogen-like states.", "direct_multiphonon_cross_section_at_300_K_cm²": {"HSE06": "under 1e-24", "DD-r²SCAN": "under 1e-24", "HISS": "under 1e-24", "r²SCAN": "under 1e-24"}, "in_HSE06": {"coupling_eV_per_u½Å": 0.017, "coupling_taken_at": "Al_C–As_C(0)", "Sommerfeld_factor_at_300_K": 17.0}}, "hole_capture": {"reaction": "Al_C–As_C(0) + h⁺ → Al_C–As_C(+1)", "centre": "neutral", "energy_released_eV": {"HSE06": 1.1, "DD-r²SCAN": 1.25, "HISS": 1.28, "r²SCAN": 0.76}, "barrier_rests_on_an_extended_curve_in": "HSE06, DD-r²SCAN, HISS and r²SCAN", "barrier_on_the_curves_eV": {"r²SCAN": 0.06}, "Marcus's_barrier_eV": {"HSE06": 0.14, "DD-r²SCAN": 0.21, "HISS": 0.18, "r²SCAN": 0.04}, "emitted_light_eV": {"HSE06": 0.58, "DD-r²SCAN": 0.71, "HISS": 0.69, "r²SCAN": 0.3}, "its_width_at_0_K_eV": {"HSE06": 0.3, "DD-r²SCAN": 0.3, "HISS": 0.32}, "absorbed_light_that_frees_the_carrier_eV": {"HSE06": 1.67, "DD-r²SCAN": 1.84, "HISS": 1.92, "r²SCAN": 1.28}, "direct_multiphonon_cross_section_at_300_K_cm²": {"HSE06": 3.5e-17, "DD-r²SCAN": 2.1e-18, "HISS": 6.1e-18, "r²SCAN": 3.6e-15}, "its_range_among_the_hybrids_in_decades": 1.2, "in_HSE06": {"coupling_eV_per_u½Å": 0.049, "coupling_taken_at": "Al_C–As_C(+1)", "Sommerfeld_factor_at_300_K": 1.0, "coefficient_at_300_K_cm³_per_s": 5.2e-10, "cross_section_cm²": {"150 K": 1.2e-17, "450 K": 9.7e-17}, "its_activation_energy_near_300_K_eV": 0.06}}, "agreement_between_methods": {"the_level_lies": {"in the gap's lower half": "HSE06, DD-r²SCAN, HISS and r²SCAN"}, "the_lower_barrier_on_the_curves_is": {"the hole's": "HSE06, DD-r²SCAN, HISS and r²SCAN"}, "the_electron's_capture_is": {"inverted": "HSE06, DD-r²SCAN, HISS and r²SCAN"}, "the_hole's_capture_is": {"inverted": "HSE06, DD-r²SCAN, HISS and r²SCAN"}, "range_of_λ_among_the_hybrids_as_percent_of_its_mean": 12}, "atoms_in_HSE06": {"orbital_that_takes_the_carrier": "By Löwdin's projections at x = 0.5 and one k-point, which can make like atoms differ, it has 34% on As1 (mostly p), 10% on C3 (mostly p), 10% on C1 (mostly p) and 10% on C2 (mostly p), and 3% on the half of the atoms that is furthest from the defect.", "bonds_and_near_distances_that_change_most_Å_from_+1_to_0": ["C10–Al1 2.293 → 2.480", "C12–Al1 2.293 → 2.480", "C11–Al1 2.293 → 2.480", "C7–Al1 1.995 → 2.161", "C9–Al1 1.995 → 2.161", "C8–Al1 1.995 → 2.161"], "columns": "atom | place at x = 0, in Å from the defect's middle | move to x = 1, in Å | moments at x = 0 and 1, in μB", "nearest_atoms": ["Al1 | 0.63 -0.63 0.63 | -0.14 0.14 -0.14 | 0.08 0.00", "As1 | -0.63 0.63 -0.63 | -0.07 0.07 -0.07 | 0.27 0.00", "C1 | 1.16 -1.16 -0.96 | 0.05 -0.05 0.03 | 0.09 0.00", "C2 | -0.96 -1.16 1.16 | 0.03 -0.05 0.05 | 0.09 0.00", "C3 | 1.16 0.96 1.16 | 0.05 -0.03 0.05 | 0.09 0.00", "C4 | -1.72 -0.29 -1.72 | -0.03 0.01 -0.03 | 0.02 0.00", "C5 | -1.72 1.72 0.29 | -0.03 0.03 -0.01 | 0.02 0.00", "C6 | 0.29 1.72 -1.72 | -0.01 0.03 -0.03 | 0.02 0.00", "C7 | 1.99 -0.10 1.99 | 0.01 -0.01 0.01 | 0.03 0.00", "C8 | 1.99 -1.99 0.10 | 0.01 -0.01 0.01 | 0.03 0.00", "C9 | 0.10 -1.99 1.99 | 0.01 -0.01 0.01 | 0.03 0.00", "C10 | 2.85 -1.03 1.03 | 0.00 -0.01 0.01 | 0.00 0.00", "C11 | 1.03 -2.85 1.03 | 0.01 0.00 0.01 | 0.00 0.00", "C12 | 1.03 -1.03 2.85 | 0.01 -0.01 0.00 | 0.00 0.00"]}, "curves_in_HSE06": {"columns": "x | Q in u½Å | the cell's energy in eV above its own minimum, of Al_C–As_C(+1) | of Al_C–As_C(0). Brackets mark a point that the curve leaves out, as one charge's electrons are changing their state there or before it, and a dash one that wasn't obtained.", "points": ["-1.77 | -3.14 | 2.609 | 5.094", "-1.34 | -2.38 | 1.419 | 3.483", "-0.92 | -1.64 | 0.628 | 2.247", "-0.49 | -0.88 | 0.167 | 1.305", "0.00 | 0.00 | 0.000 | 0.567", "0.25 | 0.44 | 0.037 | 0.317", "0.50 | 0.89 | 0.141 | 0.142", "0.75 | 1.33 | 0.303 | 0.036", "1.00 | 1.78 | 0.520 | 0.000", "1.50 | 2.66 | 1.115 | 0.154", "1.96 | 3.49 | (1.728) | 0.634", "2.39 | 4.25 | – | 1.435", "2.81 | 4.99 | – | 2.631"]}, "host_crystal": {"primitive_cell_Å": ["0.0000 1.7799 -1.7799", "-1.7799 -1.7799 0.0000", "0.0000 1.7799 1.7799"], "supercell_matrix": [[-3, 0, 3], [-3, 0, -3], [-3, -6, -3]], "nearest_image_Å": 10.7, "means_over_directions_in_r²SCAN": {"optical_permittivity": 5.78, "static_permittivity": 5.78}, "masses_of_one_band_and_valley_in_HSE06": {"electron": {"density_of_states": 0.48, "harmonic_mean": 0.37}, "hole": {"density_of_states": 0.61, "harmonic_mean": 0.33}}}, "notes_on_the_results": {"notes_with_values_in_HSE06_unless_they_name_another_method": ["In the search for starts this pair at +1 and 0 lay above its separated parts at every Fermi level, so there it isn't bound, and would last only while they can't move."]}, "run_times": ["HSE06 relaxation and search for lower electronic states in our DFT code, 3 runs (216 atoms): 22 to 26 s each on one H100.", "HSE06 in our DFT code: both charges' relaxations, the points of both curves, and the searches for lower electronic states (216 atoms): 174 s on one H100.", "HSE06 relaxation of the perfect supercell, and band edges in the primitive cell, in our DFT code (216 atoms): 9 s on one H200.", "HSE06 electron–phonon couplings with the band edges in our DFT code (216 atoms): 115 s on one H100.", "DD-r²SCAN in our DFT code: both charges' relaxations, the points of both curves, and the searches for lower electronic states (216 atoms): 202 s on one H100.", "DD-r²SCAN relaxation of the perfect supercell, and band edges in the primitive cell, in our DFT code (216 atoms): 15 s on one H200.", "HISS in our DFT code: both charges' relaxations, the points of both curves, and the searches for lower electronic states (216 atoms): 212 s on one H100.", "HISS relaxation of the perfect supercell, and band edges in the primitive cell, in our DFT code (216 atoms): 27 s on one H200.", "r²SCAN in our DFT code: both charges' relaxations, the points of both curves, and the searches for lower electronic states (216 atoms): 1,163 s on 32 vCPUs (AMD EPYC 9755).", "r²SCAN relaxation of the perfect supercell, and band edges in the primitive cell, in our DFT code (216 atoms): 27 s on 32 vCPUs (Intel Xeon)."]}